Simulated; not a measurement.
{"subject": "A step of wet etching: the Si–H bond of Si(OH)F₂–H, attacked in water by OH⁻, with 3 further water molecules", "context": "The molecule can be a dissolved product of etching. The etchant is met in TMAH, KOH and ammonia baths. Clusters and etchants are crossed systematically, so this needn't be a workable etch, and one step's rate isn't a film's etch rate.", "cluster_smiles": "O[Si:1](F)(F)[H:2]", "etchant_smiles": "[OH-:3]", "numbered_atoms": "1 is the centre, 2 leaves it, and 3 or an atom like it attacks. Protons on N, O, S and halogens are free to move, so the names are of the starting forms.", "total_charge": -1, "method": {"search": "A learned potential (OrbMol-v2), with a correction for the solvent that we fitted to DFT, searched at random for the complexes, intermediates and saddles, with protons passing directly or by way of the other molecules. It kept only paths on which the named etchant breaks the named bond, though a water may bind the centre too, and which leave the cluster's other bonds whole. So an attack by another of the molecules, on another bond or on a capping group may be faster. Most of that search ran on a quicker network that we taught to copy the potential, which then refined the lowest. All structures are closed shells, so no path by way of radicals, or of the solid's own electrons and holes, was searched.", "structures_and_vibrations": "B3LYP-D4 in PySCF, in a C-PCM continuum of water with SMD's radii (but at least 2 Å for metals), then converged the lowest candidates, followed each saddle downhill to both its ends by relaxations in short steps, and gave the vibrations, by differences of its forces. Its basis is def2-SVP on H to F, and def2-TZVP on heavier atoms without the main groups' f functions, with diffuse functions on N, chalcogens and halogens. Every structure, vibration and energy here is from DFT or beyond. ", "energies": "Final energies are single points by PySCF, in the def2-TZVPD basis with density fitting, in SMD's continuum of water at 25 °C, with SMD18's radii for Br and I and at least 2 Å for each metal. Elements past Kr have def2's scalar-relativistic core potentials, and there is no other relativity, no spin–orbit coupling and no counterpoise correction. The second continuum is C-PCM, with 1.2 times the van der Waals radii (1.32 Å for H, and at least 2.4 Å for metals) and no surface tensions. The values in a vacuum are on the same structures. There most ions with two or more negative charges don't bind their last electrons, which only the basis holds in. CCSD(T) is a composite estimate of its basis limit in a vacuum, with ωB97M-V's solvation energy added: Hartree–Fock in quadruple zeta, MP2's correlation extrapolated from triple and quadruple zeta (both by PySCF), and Psi4's DLPNO-CCSD(T) less its local MP2 in triple zeta, with its normal cut-offs, but for a tight one on pairs and looser ones on triples. The bases are jun-cc-pV(n+d)Z for H, B to F and Al to Cl, cc-pwCVnZ for the d block, and aug-cc-pwCVnZ less its highest diffuse shell for the heavier p block, with core potentials from Cu on. The d block's outer cores and the heavier p block's d shells are correlated, and other cores are frozen. On 14 small reactions of ours, the local approximation was 0.014 eV (0.6% of their mean size) from canonical CCSD(T) on average, and at most 0.04 eV (3%), and bound every complex a little too weakly.", "charges_and_bond_orders": "Charges, Wiberg's bond orders (both in intrinsic atomic orbitals) and frontier levels are ωB97M-V's in SMD. Atoms are numbered by their lines in that point's own structure, and angles are in degrees.", "free_energies": "A free energy adds to each method's energy the zero-point and thermal terms of a rigid rotor and harmonic oscillator, with Grimme's free-rotor entropy for soft modes, at 1 mol/L. Each state is the lowest arrangement that was found for it, with no symmetry number or entropy of conformers, so values are for one bond. Changes of conformer and of hydrogen bonds, the moves of protons away from an intermediate's centre or within the reactants' and products' complexes, and a metal's uptake of water are all taken to be fast.", "barriers_and_rates": "The barrier is the largest rise in free energy along the path, from the separate reactants, their complex, or any intermediate that is reached before that rise's top. B3LYP-D4, with estimated thermal terms, judges which minima off the path are so reached. But where such a minimum seemed deep enough to raise the barrier, and its way in lay within about 30 kJ/mol of that top, ωB97M-V at 25 °C settles it for all methods. Every method's barrier is along the path that is lowest by ωB97M-V, which needn't be its own lowest. Rates are Eyring's, with no tunnelling or recrossing. The continuum is that of pure water at 25 °C at every temperature, which is a rough stand-in for a hot or concentrated bath, and its own entropy is counted in the energy. Bringing molecules together costs a gas's entropy here, so a barrier from the separate reactants probably grows too fast with temperature, by roughly 15 kJ/mol in 100 K, and these rates give no reliable activation energy."}, "known_errors": "These calculations missed their check against measurements, in every method. On 31 measured rates of molecules in water, ωB97M-V's barriers are 13 kJ/mol (17%) off on average, which is over a hundredfold in rate. It orders 49 of 53 clearly different pairs of molecules' rates rightly, but its differences are about as far off as the measured ones are large. Against 19 etch rates of Si, Ge and their compounds, each taken as one site's barrier, it's 27 kJ/mol (30%) off, and orders only 16 of 21 clear pairs rightly, so it doesn't predict selectivities. Its 22 activation energies are 30 kJ/mol (51%) too low on average. No molecule tested an oxidation, fluoride's attack on Si, or any bond of Si or Ge but Si–O, and nothing tested HfO₂, ZrO₂, a low-k film or any III–V compound but AlN. For Si–Si and Si–H bonds, ωB97M-V's barriers are 4 kJ/mol (5%) off on average against five etch rates of silicon, in baths with no oxidant. Water's own path also runs in such a bath, so a barrier above water's doesn't mean that this etchant slows the step. In our own tests, three new searches in place of the one, with an earlier and less thorough way of following them up, moved 102 barriers by 4 kJ/mol (6%) on average, 13 of them by over 10, and by at most 26. Converging and vibrating the structures again in a triple-zeta basis on every atom moved 21 smaller cases' barriers by 1.2 kJ/mol (1.4%) on average, and by at most 4. The forces leave out the grid's response. Adding it, on a finer grid, moved 34 structures' free energies by 0.3 kJ/mol on average (0.4% of a typical barrier), and by at most 3.", "separate_reactants": {"about": "The zero of every level is the cluster alone at 1 mol/L, and the etchant together with its waters at 1 mol/L, each in the continuum.", "cluster": {"centre": "Si2", "centre's_charge": 1.83, "centre's_neighbours": [{"atoms": "Si2–H6", "group": "H, which leaves", "length_ang": 1.456, "bond_order": 0.87, "charge": -0.19}, {"atoms": "Si2–O1", "group": "OH", "length_ang": 1.611, "bond_order": 0.82, "charge": -0.91, "hydrogen_bonds_accepted": 0, "angle_from_the_leaving_atom": 110}, {"atoms": "Si2–F3", "group": "F", "length_ang": 1.605, "bond_order": 0.63, "charge": -0.58, "hydrogen_bonds_accepted": 0, "angle_from_the_leaving_atom": 110}, {"atoms": "Si2–F4", "group": "F", "length_ang": 1.605, "bond_order": 0.63, "charge": -0.58, "hydrogen_bonds_accepted": 0, "angle_from_the_leaving_atom": 110}], "highest_filled_eV": -12.72, "lowest_empty_eV": 0.904}, "etchant_with_its_waters": {"molecules": "OH⁻ + 3 H₂O", "highest_filled_eV": -9.85}}, "mechanism": "associative: the centre takes a new group, and the bond breaks afterwards", "lowest_path_found": [{"point": "the reactants' complex", "molecules": "SiHOF₂⁻ + 4 H₂O", "free_energy_at_25_C_kJ_per_mol": {"ωB97M-V": -37.2, "PBE0-D3(BJ)": -35.4, "r²SCAN-D4": -38.9, "LC-ωPBE-D3(BJ)": -30.8, "CCSD(T)": -38.7, "ωB97M-V in C-PCM": -42.0}, "energy_without_thermal_terms_by_ωB97M-V_kJ_per_mol": -102.5, "centre": "Si2", "centre's_charge": 1.75, "centre's_neighbours": [{"atoms": "Si2–H5", "group": "H, which leaves", "length_ang": 1.47, "bond_order": 0.83, "charge": -0.24}, {"atoms": "Si2–O1", "group": "O", "length_ang": 1.567, "bond_order": 1.02, "charge": -1.06, "hydrogen_bonds_accepted": 3, "angle_from_the_leaving_atom": 117}, {"atoms": "Si2–F3", "group": "F", "length_ang": 1.628, "bond_order": 0.59, "charge": -0.6, "hydrogen_bonds_accepted": 0, "angle_from_the_leaving_atom": 105}, {"atoms": "Si2–F4", "group": "F", "length_ang": 1.628, "bond_order": 0.59, "charge": -0.6, "hydrogen_bonds_accepted": 0, "angle_from_the_leaving_atom": 106}], "imaginary_modes_counted_as_real_per_cm": ["8i"]}, {"point": "saddle 1", "what": "Between the two ends of its descents, Si2–O6 forms, H10 moves from O9 to O1 and H11 moves from O6 to O9.", "unstable_mode_per_cm": "151i", "that_mode_mostly_changes": ["Si2–O6"], "free_energy_at_25_C_kJ_per_mol": {"ωB97M-V": 17.3, "PBE0-D3(BJ)": 17.1, "r²SCAN-D4": 10.3, "LC-ωPBE-D3(BJ)": 22.4, "CCSD(T)": 23.3, "ωB97M-V in C-PCM": 8.5}, "energy_without_thermal_terms_by_ωB97M-V_kJ_per_mol": -53.8, "centre": "Si2", "centre's_charge": 1.74, "centre's_neighbours": [{"atoms": "Si2–H5", "group": "H, which leaves", "length_ang": 1.463, "bond_order": 0.83, "charge": -0.24}, {"atoms": "Si2–O1", "group": "OH", "length_ang": 1.616, "bond_order": 0.84, "charge": -0.97, "hydrogen_bonds_accepted": 0, "angle_from_the_leaving_atom": 123}, {"atoms": "Si2–F3", "group": "F", "length_ang": 1.658, "bond_order": 0.55, "charge": -0.63, "hydrogen_bonds_accepted": 0, "angle_from_the_leaving_atom": 98}, {"atoms": "Si2–F4", "group": "F", "length_ang": 1.628, "bond_order": 0.6, "charge": -0.6, "hydrogen_bonds_accepted": 0, "angle_from_the_leaving_atom": 115}, {"atoms": "Si2–O6", "group": "OH₂", "length_ang": 2.28, "bond_order": 0.23, "charge": -0.79, "hydrogen_bonds_accepted": 0, "angle_from_the_leaving_atom": 79}], "other_changing_bonds": [{"atoms": "O1–H10", "length_ang": 1.047, "bond_order": 0.61}, {"atoms": "O9–H10", "length_ang": 1.47, "bond_order": 0.24}]}, {"point": "intermediate 1", "what": "an adduct", "molecules": "SiH₃O₂F₂⁻ + 3 H₂O", "free_energy_at_25_C_kJ_per_mol": {"ωB97M-V": -55.5, "PBE0-D3(BJ)": -48.6, "r²SCAN-D4": -52.2, "LC-ωPBE-D3(BJ)": -50.1, "CCSD(T)": -52.9, "ωB97M-V in C-PCM": -59.8}, "energy_without_thermal_terms_by_ωB97M-V_kJ_per_mol": -134.8, "centre": "Si2", "centre's_charge": 1.72, "centre's_neighbours": [{"atoms": "Si2–H5", "group": "H, which leaves", "length_ang": 1.479, "bond_order": 0.81, "charge": -0.26}, {"atoms": "Si2–O1", "group": "OH", "length_ang": 1.689, "bond_order": 0.68, "charge": -0.89, "hydrogen_bonds_accepted": 1, "angle_from_the_leaving_atom": 120}, {"atoms": "Si2–F3", "group": "F", "length_ang": 1.744, "bond_order": 0.47, "charge": -0.68, "hydrogen_bonds_accepted": 0, "angle_from_the_leaving_atom": 90}, {"atoms": "Si2–F4", "group": "F", "length_ang": 1.732, "bond_order": 0.46, "charge": -0.64, "hydrogen_bonds_accepted": 1, "angle_from_the_leaving_atom": 90}, {"atoms": "Si2–O6", "group": "OH", "length_ang": 1.686, "bond_order": 0.68, "charge": -0.89, "hydrogen_bonds_accepted": 1, "angle_from_the_leaving_atom": 121}]}, {"point": "saddle 2", "what": "Between the two ends of its descents, Si2–H5 breaks.", "unstable_mode_per_cm": "312i", "that_mode_mostly_changes": ["Si2–H5"], "free_energy_at_25_C_kJ_per_mol": {"ωB97M-V": 18.6, "PBE0-D3(BJ)": 14.5, "r²SCAN-D4": 6.3, "LC-ωPBE-D3(BJ)": 25.2, "CCSD(T)": 27.8, "ωB97M-V in C-PCM": 14.8}, "energy_without_thermal_terms_by_ωB97M-V_kJ_per_mol": -37.4, "centre": "Si2", "centre's_charge": 1.97, "centre's_neighbours": [{"atoms": "Si2–H5", "group": "H, which leaves", "length_ang": 2.451, "bond_order": 0.15, "charge": -0.45}, {"atoms": "Si2–O1", "group": "OH", "length_ang": 1.616, "bond_order": 0.8, "charge": -0.93, "hydrogen_bonds_accepted": 0, "angle_from_the_leaving_atom": 82}, {"atoms": "Si2–F3", "group": "F", "length_ang": 1.612, "bond_order": 0.61, "charge": -0.59, "hydrogen_bonds_accepted": 0, "angle_from_the_leaving_atom": 77}, {"atoms": "Si2–F4", "group": "F", "length_ang": 1.626, "bond_order": 0.59, "charge": -0.61, "hydrogen_bonds_accepted": 0, "angle_from_the_leaving_atom": 176}, {"atoms": "Si2–O6", "group": "OH", "length_ang": 1.616, "bond_order": 0.8, "charge": -0.93, "hydrogen_bonds_accepted": 0, "angle_from_the_leaving_atom": 82}]}, {"point": "intermediate 2", "what": "an intermediate with the bond broken and a new group on the centre", "molecules": "SiH₂O₂F₂ + H⁻ + 3 H₂O", "free_energy_at_25_C_kJ_per_mol": {"ωB97M-V": 4.9, "PBE0-D3(BJ)": -3.7, "r²SCAN-D4": -11.8, "LC-ωPBE-D3(BJ)": 10.3, "CCSD(T)": 12.7, "ωB97M-V in C-PCM": -2.5}, "energy_without_thermal_terms_by_ωB97M-V_kJ_per_mol": -50.4, "centre": "Si2", "centre's_charge": 2.05, "centre's_neighbours": [{"atoms": "Si2–H5", "group": "H, which leaves", "length_ang": 4.215, "bond_order": 0, "charge": -0.53}, {"atoms": "Si2–O1", "group": "OH", "length_ang": 1.6, "bond_order": 0.83, "charge": -0.95, "hydrogen_bonds_accepted": 0, "angle_from_the_leaving_atom": 72}, {"atoms": "Si2–F3", "group": "F", "length_ang": 1.617, "bond_order": 0.6, "charge": -0.58, "hydrogen_bonds_accepted": 1, "angle_from_the_leaving_atom": 79}, {"atoms": "Si2–F4", "group": "F", "length_ang": 1.601, "bond_order": 0.63, "charge": -0.59, "hydrogen_bonds_accepted": 0, "angle_from_the_leaving_atom": 178}, {"atoms": "Si2–O6", "group": "OH", "length_ang": 1.6, "bond_order": 0.83, "charge": -0.95, "hydrogen_bonds_accepted": 0, "angle_from_the_leaving_atom": 72}]}, {"point": "saddle 3", "what": "Between the two ends of its descents, H10 moves from O1 to O9 and H17 moves from O9 to H5.", "unstable_mode_per_cm": "1333i", "that_mode_mostly_changes": ["H5–H17", "O9–H17"], "free_energy_at_25_C_kJ_per_mol": {"ωB97M-V": 11.2, "PBE0-D3(BJ)": 1.6, "r²SCAN-D4": -12.5, "LC-ωPBE-D3(BJ)": 15.0, "CCSD(T)": 19.6, "ωB97M-V in C-PCM": 4.9}, "energy_without_thermal_terms_by_ωB97M-V_kJ_per_mol": -32.9, "centre": "Si2", "centre's_charge": 2.03, "centre's_neighbours": [{"atoms": "Si2–H5", "group": "H₂, which leaves", "length_ang": 4.381, "bond_order": 0, "charge": -0.4}, {"atoms": "Si2–O1", "group": "OH", "length_ang": 1.586, "bond_order": 0.88, "charge": -0.99, "hydrogen_bonds_accepted": 0, "angle_from_the_leaving_atom": 62}, {"atoms": "Si2–F3", "group": "F", "length_ang": 1.612, "bond_order": 0.61, "charge": -0.6, "hydrogen_bonds_accepted": 0, "angle_from_the_leaving_atom": 157}, {"atoms": "Si2–F4", "group": "F", "length_ang": 1.613, "bond_order": 0.61, "charge": -0.6, "hydrogen_bonds_accepted": 0, "angle_from_the_leaving_atom": 101}, {"atoms": "Si2–O6", "group": "OH", "length_ang": 1.607, "bond_order": 0.81, "charge": -0.95, "hydrogen_bonds_accepted": 0, "angle_from_the_leaving_atom": 66}], "other_changing_bonds": [{"atoms": "O1–H10", "length_ang": 1.077, "bond_order": 0.56}, {"atoms": "H5–H17", "length_ang": 1.045, "bond_order": 0.47}, {"atoms": "O9–H10", "length_ang": 1.394, "bond_order": 0.28}, {"atoms": "O9–H17", "length_ang": 1.21, "bond_order": 0.43}]}, {"point": "the products' complex", "molecules": "SiH₃O₃F₂⁻ + H₂ + 2 H₂O", "free_energy_at_25_C_kJ_per_mol": {"ωB97M-V": -141.4, "PBE0-D3(BJ)": -124.8, "r²SCAN-D4": -140.0, "LC-ωPBE-D3(BJ)": -133.8, "CCSD(T)": -140.8, "ωB97M-V in C-PCM": -144.3}, "energy_without_thermal_terms_by_ωB97M-V_kJ_per_mol": -192.9, "centre": "Si2", "centre's_charge": 1.95, "centre's_neighbours": [{"atoms": "Si2–H5", "group": "H₂, which leaves", "length_ang": 3.734, "bond_order": 0, "charge": -0.0}, {"atoms": "Si2–O1", "group": "OH", "length_ang": 1.675, "bond_order": 0.7, "charge": -0.93, "hydrogen_bonds_accepted": 0}, {"atoms": "Si2–F3", "group": "F", "length_ang": 1.721, "bond_order": 0.48, "charge": -0.66, "hydrogen_bonds_accepted": 0}, {"atoms": "Si2–F4", "group": "F", "length_ang": 1.73, "bond_order": 0.46, "charge": -0.64, "hydrogen_bonds_accepted": 1}, {"atoms": "Si2–O6", "group": "OH", "length_ang": 1.688, "bond_order": 0.66, "charge": -0.89, "hydrogen_bonds_accepted": 1}, {"atoms": "Si2–O7", "group": "OH", "length_ang": 1.675, "bond_order": 0.7, "charge": -0.93, "hydrogen_bonds_accepted": 0}], "imaginary_modes_counted_as_real_per_cm": ["3i"]}], "barrier": {"at_25_C_kJ_per_mol": {"ωB97M-V": 74.1, "PBE0-D3(BJ)": 63.2, "r²SCAN-D4": 58.5, "LC-ωPBE-D3(BJ)": 75.2, "CCSD(T)": 80.7, "ωB97M-V in C-PCM": 74.6}, "range_over_the_methods_kJ_per_mol": 22.2, "that_range_as_percent_of_ωB97M-V's_barrier": 30, "by_ωB97M-V_it_runs": "from intermediate 1 to saddle 2", "its_parts_by_ωB97M-V_kJ_per_mol": {"energy_in_a_vacuum": 84.8, "the_continuum": 12.6, "zero_point_energy": -19.1, "thermal_enthalpy": 0.8, "minus_T_times_entropy": -5.0}, "the_same_rise_by_the_structures'_B3LYP-D4_kJ_per_mol": 81.9}, "rates": [{"celsius": 25, "barrier_by_ωB97M-V_kJ_per_mol": 74.1, "log10_of_the_rate_per_second_with_1_mol_per_L_of_etchant": {"ωB97M-V": -0.2, "PBE0-D3(BJ)": 1.7, "r²SCAN-D4": 2.5, "LC-ωPBE-D3(BJ)": -0.4, "CCSD(T)": -1.4, "ωB97M-V in C-PCM": -0.3}, "log10_of_the_dilute_rate_constant_from_the_separate_reactants_by_ωB97M-V_L_per_mol_s": 9.5}, {"celsius": 80, "barrier_by_ωB97M-V_kJ_per_mol": 73.6, "log10_of_the_rate_per_second_with_1_mol_per_L_of_etchant": {"ωB97M-V": 2.0, "PBE0-D3(BJ)": 3.6, "r²SCAN-D4": 4.3, "LC-ωPBE-D3(BJ)": 1.8, "CCSD(T)": 1.0, "ωB97M-V in C-PCM": 1.9}}], "another_path": {"mechanism": "associative: the centre takes a new group, and the bond breaks afterwards", "points": ["the reactants' complex", "saddle 1", "intermediate 1", {"point": "saddle 4", "what": "Between the two ends of its descents, Si2–H5 breaks and H12 moves from O7 to H5.", "unstable_mode_per_cm": "607i", "that_mode_mostly_changes": ["O7–H12", "H5–H12"], "free_energy_at_25_C_kJ_per_mol": {"ωB97M-V": 37.6, "PBE0-D3(BJ)": 29.8, "r²SCAN-D4": 13.1, "LC-ωPBE-D3(BJ)": 42.9, "CCSD(T)": 45.1, "ωB97M-V in C-PCM": 28.4}, "energy_without_thermal_terms_by_ωB97M-V_kJ_per_mol": -31.6, "centre": "Si2", "centre's_charge": 1.94, "centre's_neighbours": [{"atoms": "Si2–H5", "group": "H₂, which leaves", "length_ang": 1.975, "bond_order": 0.23, "charge": -0.28}, {"atoms": "Si2–O1", "group": "OH", "length_ang": 1.626, "bond_order": 0.78, "charge": -0.94, "hydrogen_bonds_accepted": 0, "angle_from_the_leaving_atom": 87}, {"atoms": "Si2–F3", "group": "F", "length_ang": 1.649, "bond_order": 0.56, "charge": -0.63, "hydrogen_bonds_accepted": 0, "angle_from_the_leaving_atom": 172}, {"atoms": "Si2–F4", "group": "F", "length_ang": 1.628, "bond_order": 0.59, "charge": -0.6, "hydrogen_bonds_accepted": 0, "angle_from_the_leaving_atom": 77}, {"atoms": "Si2–O6", "group": "OH", "length_ang": 1.626, "bond_order": 0.78, "charge": -0.94, "hydrogen_bonds_accepted": 0, "angle_from_the_leaving_atom": 87}], "other_changing_bonds": [{"atoms": "H5–H12", "length_ang": 0.94, "bond_order": 0.55}, {"atoms": "O7–H12", "length_ang": 1.338, "bond_order": 0.32}]}, "the products' complex"], "barrier_at_25_C_kJ_per_mol": {"ωB97M-V": 93.2, "PBE0-D3(BJ)": 78.4, "r²SCAN-D4": 65.3, "LC-ωPBE-D3(BJ)": 93.0, "CCSD(T)": 98.0, "ωB97M-V in C-PCM": 88.2}}, "net_reaction": {"about": "That bond's reaction with the neutral reagent, between separate molecules in the continuum with no explicit water, each at 1 mol/L but for water, which is pure. Against eight measured equilibria, ωB97M-V's net reactions are 28 kJ/mol (109%) too favourable for the four in which HF replaces a borate's OH, and 6 (47%) off on average for the rest.", "smiles": "O + O[SiH](F)F >> O[Si](O)(F)F + [H][H]", "free_energy_at_25_C_kJ_per_mol": {"ωB97M-V": -86.0, "PBE0-D3(BJ)": -79.9, "r²SCAN-D4": -93.8, "LC-ωPBE-D3(BJ)": -82.1, "CCSD(T)": -86.1, "ωB97M-V in C-PCM": -93.7}, "energy_without_thermal_terms_by_ωB97M-V_kJ_per_mol": -72.6}, "starts_in_the_search": 9288, "series": ["Si–H, with OH or F on the centre, in which what changes is the number of F groups on the centre", "Si(OH)F₂–H with each etchant"], "structures_ang": {"the separate cluster": ["O -0.076 -0.107 1.267", "Si -0.132 0.186 -0.316", "F -0.520 -1.137 -1.138", "F 1.315 0.588 -0.883", "H 0.504 -0.777 1.667", "H -1.091 1.247 -0.597"], "the reactants' complex": ["O -0.452 0.700 0.406", "Si -1.107 1.722 1.396", "F -0.084 2.204 2.567", "F -2.316 1.063 2.265", "H -1.660 2.958 0.826", "O 1.156 -1.838 -1.666", "O -0.897 -1.940 0.268", "O 2.147 0.319 -0.137", "O -0.618 0.452 -2.312", "H 1.661 -1.139 -1.193", "H -0.766 -0.960 0.397", "H 2.595 0.046 0.677", "H -0.627 -2.344 1.106", "H 1.206 0.505 0.134", "H 0.438 -2.045 -1.027", "H -0.628 0.635 -1.340", "H -0.046 -0.337 -2.367"], "saddle 1": ["O 0.507 1.120 -1.764", "Si 1.256 -0.304 -1.918", "F 2.532 0.177 -2.862", "F 2.161 -0.797 -0.658", "H 0.763 -1.381 -2.776", "O -0.410 -1.160 -0.617", "O -1.062 0.916 2.308", "O 0.262 -1.460 2.075", "O -1.489 1.167 -0.242", "H -0.349 1.211 -1.168", "H -1.006 -0.361 -0.447", "H -0.513 1.667 2.581", "H -0.158 -0.576 2.241", "H 1.206 -1.326 2.247", "H -0.082 -1.391 0.284", "H -1.272 1.079 1.326", "H -2.347 1.419 -0.611"], "intermediate 1": ["O 1.487 -0.252 -0.673", "Si 1.489 0.206 0.953", "F 2.714 1.405 0.636", "F 0.276 -0.991 1.267", "H 2.389 -0.461 1.919", "O 0.410 1.396 1.464", "O -2.104 -1.302 -0.083", "O -2.246 1.460 0.555", "O -0.550 -0.958 -2.366", "H 2.123 0.253 -1.202", "H 0.784 2.289 1.418", "H -1.314 -1.292 0.496", "H -1.703 -1.250 -0.981", "H -1.323 1.486 0.890", "H -2.352 0.523 0.284", "H -0.285 -1.781 -2.804", "H 0.206 -0.730 -1.771"], "saddle 2": ["O 0.701 1.507 1.539", "Si 0.491 -0.079 1.765", "F -1.051 -0.549 1.811", "F 0.842 -0.195 3.348", "H -0.210 0.035 -0.581", "O 1.510 -1.180 1.163", "O 1.416 -1.476 -1.521", "O 0.239 2.368 -0.977", "O -2.535 -0.716 -1.104", "H 0.545 1.920 0.650", "H 1.542 -1.367 0.190", "H 0.666 -0.830 -1.309", "H 0.971 -2.296 -1.788", "H -0.014 1.388 -0.994", "H -0.602 2.844 -1.059", "H -2.906 -0.958 -0.242", "H -1.605 -0.416 -0.891"], "intermediate 2": ["O 0.609 1.401 1.616", "Si 0.476 -0.134 2.046", "F -1.081 -0.569 2.021", "F 0.871 -0.228 3.595", "H -0.398 0.154 -2.067", "O 1.349 -1.225 1.267", "O 1.337 -1.365 -1.314", "O 0.172 2.155 -0.819", "O -2.392 -0.662 -0.724", "H 0.428 1.705 0.661", "H 1.342 -1.290 0.251", "H 0.602 -0.736 -1.652", "H 1.063 -2.247 -1.610", "H -0.079 1.323 -1.362", "H -0.611 2.726 -0.867", "H -2.091 -0.668 0.198", "H -1.598 -0.340 -1.240"], "saddle 3": ["O 1.557 -0.478 1.357", "Si 1.347 -1.749 0.432", "F 2.718 -2.598 0.420", "F 0.321 -2.800 1.099", "H -1.278 1.703 -0.192", "O 0.897 -1.527 -1.095", "O -2.266 -0.641 0.351", "O 0.218 0.829 -2.021", "O 0.301 1.648 1.417", "H 1.001 0.444 1.353", "H 0.638 -0.622 -1.450", "H -3.190 -0.481 0.595", "H -1.911 0.258 0.145", "H -0.398 1.210 -1.336", "H -0.321 0.744 -2.823", "H 0.908 2.372 1.198", "H -0.543 1.688 0.551"], "the products' complex": ["O 0.742 1.241 -1.079", "Si 0.165 1.430 0.482", "F -1.162 2.380 -0.065", "F 1.488 0.468 1.043", "H -1.286 -0.607 -2.291", "O -0.889 0.273 1.115", "O 0.661 2.716 1.434", "O 2.013 -2.105 0.170", "O -0.793 -2.339 0.220", "H 0.199 1.691 -1.741", "H -1.819 0.524 1.015", "H 1.461 2.527 1.944", "H -1.816 -0.970 -2.699", "H 1.061 -2.345 0.127", "H 1.973 -1.173 0.462", "H -1.149 -2.304 -0.680", "H -0.848 -1.407 0.542"], "saddle 4": ["O 0.846 1.781 -0.750", "Si 0.136 0.781 -1.818", "F 0.935 1.312 -3.159", "F -1.337 1.220 -2.356", "H -1.060 0.232 -0.346", "O 0.528 -0.791 -1.960", "O -0.581 -0.732 1.662", "O 0.163 -2.617 -0.016", "O 0.614 1.597 1.925", "H 0.688 1.710 0.230", "H 0.347 -1.445 -1.233", "H -0.887 -0.168 0.488", "H -1.434 -0.864 2.105", "H -0.106 -1.996 0.728", "H 1.023 -2.979 0.246", "H 0.133 0.715 1.966", "H -0.010 2.244 2.287"]}, "run_times": ["search by a learned potential (OrbMol-v2) plus a model of solvation, 2 runs (11 to 17 atoms): 298 to 1,077 s each on 16 vCPUs (AMD EPYC).", "convergence of saddles, with the descents to their ends, by B3LYP-D4 in C-PCM water, in PySCF, 4 runs (17 atoms): 484 to 610 s each on 4 vCPUs (AMD EPYC, Intel Xeon).", "relaxation of the lowest candidates by B3LYP-D4 in C-PCM water, in PySCF, 9 runs (2 to 17 atoms): 12 to 439 s each on 4 vCPUs (AMD EPYC, Intel Xeon).", "vibrations by B3LYP-D4 in C-PCM water, in PySCF, 8 runs (17 atoms): 140 to 228 s each on 16 vCPUs (AMD EPYC, Intel Xeon).", "search by a learned potential (OrbMol-v2) plus a model of solvation, 4 runs (2 to 7 atoms): 10 to 119 s each on 4 vCPUs (AMD EPYC).", "vibrations by B3LYP-D4 in C-PCM water, in PySCF, 5 runs (2 to 11 atoms): 4 to 101 s each on 4 vCPUs (AMD EPYC).", "def2-TZVPD single points in PySCF, in four functionals in SMD water, and in ωB97M-V also in C-PCM and a vacuum, 13 runs (2 to 17 atoms): 5 to 292 s each on 4 vCPUs (AMD EPYC, Intel Xeon)."]}